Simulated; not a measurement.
{"formula": "CoP2", "space_group": "P2_1/c", "property": "relaxed structure and ground state", "method": {"name": "r²SCAN", "program": "dft", "in_general": "The crystal is relaxed with density functional theory in a plane-wave PAW code, using r²SCAN, a meta-GGA functional, with spin. DFT starts from a learned potential's guess (PET-MAD or PET-OMat) where that lies near the starting structure, and from the starting structure too where the guess goes far. A few collinear magnetic orders are tried wherever a moment survives, and the relaxation keeps the starting symmetry unless such an order lowers it. All this is at 0 K, for perfectly ordered crystals, without zero-point energy, spin–orbit coupling, a Hubbard U or long-range dispersion forces.", "caveats": ["r²SCAN puts the magnetic metals Cr, Fe and Co too low in energy beside many of their compounds, so one that has been made can seem unstable, most of all where that element is among its competing phases. In our tests, the formation energies of CoSb, Co₂P, Zr₂Co, HfCo₂, FeGe, FeSi and Cr₃Si lay about 0.1 to 0.2 eV per atom above measured ones, but those of Pt's alloys with Cr or Fe (CrPt₃, FePt, FePt₃ and Fe₃Pt) lay about as far below."]}, "notes": ["r²SCAN puts the magnetic metals Cr, Fe and Co too low in energy beside many of their compounds, so one that has been made can seem unstable, most of all where that element is among its competing phases. In our tests, the formation energies of CoSb, Co₂P, Zr₂Co, HfCo₂, FeGe, FeSi and Cr₃Si lay about 0.1 to 0.2 eV per atom above measured ones, but those of Pt's alloys with Cr or Fe (CrPt₃, FePt, FePt₃ and Fe₃Pt) lay about as far below."], "structure": {"cell": {"a": 5.519, "b": 5.523, "c": 5.586, "beta": 114.34}, "sites": [["Co", "4e", 0.2279, 0.0019, 0.2123], ["P", "4e", 0.1607, 0.1279, 0.8187], ["P", "4e", 0.3424, 0.6262, 0.1327]], "relaxed_in": "r²SCAN", "starting_structure": "a measured one from the Crystallography Open Database", "before_relaxation": {"space_group": "P2_1/c", "cell": {"a": 5.551, "b": 5.549, "c": 5.614, "beta": 114.71}, "sites": [["Co", "4e", 0.2292, 0.0012, 0.2141], ["P", "4e", 0.1617, 0.1279, 0.818], ["P", "4e", 0.341, 0.6267, 0.1352]]}}, "values": {"volume_Å3_per_atom": 12.93, "density_g_per_cm3": 5.17, "formation_energy_eV_per_atom": -0.519, "cohesive_energy_eV_per_atom": 4.35, "band_gap_eV": 0.56, "least_direct_gap_eV": 0.58, "magnetic_order": "none"}, "measured": ["Measured at an unlisted temperature: a = 5.551 Å, b = 5.549 Å, c = 5.614 Å and β = 114.71° (Jeitschko et al., Journal of Solid State Chemistry 52, 320, 1984; COD 1536136). The relaxed volume is 1.2% smaller. In the measured cell, the relaxed fractional coordinates put every atom within 0.02 Å of its measured place."], "notes_on_the_results": {"notes": ["Relaxed CoP₂: space group P2_1/c, 12 atoms in the primitive cell, 12.93 Å³ per atom, 5.17 g/cm³", "Neighbours: Co has 6 P at 2.19 to 2.28 Å and 1 Co at 2.65 Å [CoP₆ octahedron, angles 80 to 106°]. P1 has 3 Co (1 at 2.19 and 2 at 2.20 Å) and 1 P at 2.22 Å. P2 has 1 P at 2.22 Å and 3 Co (2 at 2.27 and 1 at 2.28 Å).", "Formation energy: −0.519 eV per atom, from ferromagnetic fcc Co (space group Fm-3m, lower in r²SCAN than its usual form) and black P (space group Cmce; measured enthalpies usually start from red P or else from white P, which lies higher).", "Magnetism: no moments survive from a start with parallel spins.", "Band gap (r²SCAN): 0.56 eV, indirect, from the zone-boundary point k = (0.5, 0, 0) to a point near k = (0.04, 0, 0.22). The least direct gap is 0.58 eV, at the zone-boundary point k = (0.5, 0, 0). Here k is in the reciprocal axes of the conventional cell."]}, "run_times": {"this_calculation": ["The learned potential PET-OMat, first guess at the structure, which DFT may not use (12 atoms): 7 s on 4 vCPUs (Intel Xeon).", "r²SCAN single point, 3 runs (12 atoms): from 8 s (60 k-points, spin-polarised) to 11 s (256 k-points) on 4 vCPUs (AMD EPYC), summing to 29 s.", "r²SCAN relaxation (12 atoms, 128 k-points, 5 steps): 8 s on 16 vCPUs (Intel Xeon).", "r²SCAN single point with band energies (12 atoms, 150 k-points, bands at 245 k-points): 8 s on 16 vCPUs (Intel Xeon).", "r²SCAN single point with band energies (12 atoms, 150 k-points, bands at 67 k-points): 11 s on 4 vCPUs (AMD EPYC).", "Together these used 7.4 vCPU-minutes."]}}